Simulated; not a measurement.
{"series": "Permittivity and gap: perovskite ATiO₃ with 5 Ca for A in 8 formula units, with its cations in a quasi-random order, stress-free", "what_changes": "A", "about": "These values are gathered from the members' own records, and the series may have further members that aren't given here. A pair of members is compared in the methods that have both. The methods disagree on it if two put it in opposite orders, each by more than any stated margin, and it's otherwise too close to tell if one is within that margin. Signs are counted likewise. A percentage is null where the mean size is within the margin. Agreement between methods doesn't show that they're right.", "quantities": [{"quantity": "1000 over the mean static permittivity", "methods_and_checks": [{"for": ["Ba"], "about": "DFT in VASP at 0 K, in small ordered cells, from structures that the learned potential PET-MAD proposed. Each functional has its own relaxations. A ferroelectric cell's permittivity is that of one frozen domain. So a dopant or strain that makes it more polar can lower it here, and yet raise it at room temperature, by bringing the Curie point nearer. No such permittivity has a check against measurements. Of the checks against measurements that bear on such cells, r²SCAN+rVV10 passed 2 and missed 3, as the members' records say. It missed the check of changes with doping and alloying. A doped cell is one arrangement in one shape of cell, either of which can decide the sign of a change."}, {"for": ["Sr"], "about": "DFT in VASP at 0 K, in small ordered cells, from structures that the learned potential PET-MAD proposed. Each functional has its own relaxations. A ferroelectric cell's permittivity is that of one frozen domain. So a dopant or strain that makes it more polar can lower it here, and yet raise it at room temperature, by bringing the Curie point nearer. No such permittivity has a check against measurements. Of the checks against measurements that bear on such cells, r²SCAN+rVV10 passed 2 and missed 3, as the members' records say. It missed the check of changes with doping and alloying. A doped cell is one arrangement in one shape of cell, either of which can decide the sign of a change. Undoped SrTiO₃ is slightly ferroelectric here in r²SCAN+rVV10 and PBEsol, but not in the LDA, so a change that undoes this can raise its permittivity. The real crystal isn't polar even when cold, because of its ions' quantum motion, which is left out here."}], "members": [{"member": "Ba", "note": "As the cell repeats, its remaining Ba atoms form endless sheets of sites under 4 Å apart. Its own record lists a doubt."}, {"member": "Sr", "note": "As the cell repeats, its remaining Sr atoms form endless sheets of sites under 4 Å apart. Its own record lists a doubt.", "PBEsol": 4.0}]}, {"quantity": "the permittivity between fields of ±1 MV/cm along the most polarisable axis", "methods_and_checks": ["DFT in VASP at 0 K, in small ordered cells, from structures that the learned potential PET-MAD proposed. Each functional has its own relaxations. Of the checks against measurements that bear on such cells, r²SCAN+rVV10 passed none and missed 1, as the members' records say. A doped cell is one arrangement in one shape of cell, either of which can decide the sign of a change."], "members": [{"member": "Ba", "note": "As the cell repeats, its remaining Ba atoms form endless sheets of sites under 4 Å apart. Its own record lists a doubt."}, {"member": "Sr", "note": "As the cell repeats, its remaining Sr atoms form endless sheets of sites under 4 Å apart. Its own record lists a doubt."}]}, {"quantity": "the gap, in eV", "methods_and_checks": ["DFT in VASP at 0 K, in small ordered cells, from structures that the learned potential PET-MAD proposed. Each functional has its own relaxations, but for the hybrids and any G₀W₀, which are on the r²SCAN+rVV10 structures. Of the checks against measurements that bear on such cells, HSE06 passed 1 and missed none, as the members' records say. A doped cell is one arrangement in one shape of cell, either of which can decide the sign of a change."], "members": [{"member": "Ba", "note": "As the cell repeats, its remaining Ba atoms form endless sheets of sites under 4 Å apart. Its own record lists a doubt.", "r²SCAN+rVV10": 2.38, "PBEsol": 1.97, "LDA": 1.96, "HSE06": 3.54, "dielectric-dependent hybrid": 3.55}, {"member": "Sr", "note": "As the cell repeats, its remaining Sr atoms form endless sheets of sites under 4 Å apart. Its own record lists a doubt.", "r²SCAN+rVV10": 2.72, "PBEsol": 2.34, "LDA": 2.33, "HSE06": 3.87, "dielectric-dependent hybrid": 3.8}], "agreement": {"margin": 0.02, "all methods": {"on_each_member's_sign": {"agree": 2, "disagree": 0}, "on_each_pair's_order": {"agree": 1, "disagree": 0}}, "PBEsol against r²SCAN+rVV10": {"on_each_member's_sign": {"agree": 2, "disagree": 0}, "on_each_pair's_order": {"agree": 1, "disagree": 0}, "mean_difference": -0.395, "mean_absolute_difference_as_percent_of_the_mean_size": 15.5, "mean_absolute_difference_in_changes_between_members_as_percent_of_their_mean_size": 8.8}, "LDA against r²SCAN+rVV10": {"on_each_member's_sign": {"agree": 2, "disagree": 0}, "on_each_pair's_order": {"agree": 1, "disagree": 0}, "mean_difference": -0.405, "mean_absolute_difference_as_percent_of_the_mean_size": 15.9, "mean_absolute_difference_in_changes_between_members_as_percent_of_their_mean_size": 8.8}, "HSE06 against r²SCAN+rVV10": {"on_each_member's_sign": {"agree": 2, "disagree": 0}, "on_each_pair's_order": {"agree": 1, "disagree": 0}, "mean_difference": 1.16, "mean_absolute_difference_as_percent_of_the_mean_size": 45.3, "mean_absolute_difference_in_changes_between_members_as_percent_of_their_mean_size": 2.9}, "dielectric-dependent hybrid against r²SCAN+rVV10": {"on_each_member's_sign": {"agree": 2, "disagree": 0}, "on_each_pair's_order": {"agree": 1, "disagree": 0}, "mean_difference": 1.12, "mean_absolute_difference_as_percent_of_the_mean_size": 44.1, "mean_absolute_difference_in_changes_between_members_as_percent_of_their_mean_size": 26.5}}}]}